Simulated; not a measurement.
{"material": "amorphous Zr₀.₈Hf₀.₂O₂ on SiGe", "family": "amorphous insulators on silicon, germanium and other cubic channels", "design": {"channel": "SiGe", "host": "Zr", "guest": "Hf", "share": 0.2, "nitrogen": 0}, "what": "one periodic stack of amorphous Zr₀.₈Hf₀.₂O₂ and SiGe(001), with two interfaces", "formula": "Hf8Zr32Ge44O96Si44", "method": "A stack is periodic, with two abrupt interfaces on SiGe(001), and has no native oxide, interlayer, hydrogen or fixed charge. The insulator has just enough extra anions to take the electrons of the faces' cut bonds. The channel is an unstrained, ordered cell of eight atoms, and not a random alloy. The insulator was melted and quenched between the faces by the learned potential PET-MAD, with every mass set to 25 u, under restraints that keep the channel whole, its back bonds free of anions, the anions apart and the film unpolarised. Then r²SCAN relaxed it for up to about eight steps at one k-point, with the channel's inner planes held, and lined up the two sides by the potentials at their atoms. The insulator's edges are medians over 6 cells of the glass alone, which PET-MAD quenched and r²SCAN relaxed. They are from PBE0 with 1/ε∞ of exact exchange, in one snapshot of PET-MAD's zero-point and 300 K vibrations. The channel's edges are HSE06's at r²SCAN's lattice, with the valence edge raised as spin–orbit coupling raises r²SCAN's. The code is our DFT code, but for the channel's lattice and spin–orbit shift and the glass's ε∞, which are VASP's.", "check_against_measurements": {"summary": "This method failed its check, against internal photoemission from one group on 12 channels and photoemission from seven groups on silicon. Between channels, a change in the insulator's conduction edge over the channel's valence edge was 0.68 eV off (root mean square), where 0.5 was allowed and predicting no change gives 0.70. A change of insulator was 0.69 eV off for electrons, against 0.64, and 0.87 for holes, against 0.92. Without silica, both were about twice as far off as predicting no change. Against internal photoemission, the conduction edges of insulators other than silica lay 0.5 eV too low on silicon, on average, and 0.5 eV too high on germanium. Barriers for holes were 0.7 eV too high on average, and Al₂O₃'s and HfO₂'s on silicon 0.9 to 2.3 eV too high. Nine of the alloy channels weren't compared, SiGe among them. The channel's gap, which the barrier for electrons subtracts, is unchecked, as are the density, the permittivity and the bonds.", "properties": {}}, "caveats": ["The potential feels no long-range field, and it sets where the ions near the interface end up, and so the interface's dipole. Melting eight pairs again in r²SCAN moved their mean barriers by up to 0.7 eV, and the standard errors leave that out.", "A stack has a gap if r²SCAN gives it over 0.3 eV at its one k-point. The others are averaged in, and the mean is unsound if they are the majority.", "By our own rule, a cell is partly crystallised if its cations' strongest Bragg peak is over half a perfect crystal's. Glassy ones have 0.15 to 0.4 of it, and some lie between.", "The hybrid's gaps of these glasses can miss those of real films by about 2 eV either way. Silica's is 9.9 eV against a measured 8.9 (Afanas'ev and Stesmans, 2000)."], "this_stack": {"electron_barrier_ev": 1.704, "hole_barrier_ev": 2.94, "r2scan_gap_at_one_k_point_ev": 1.12}, "mean_of_all_stacks": {"electron_barrier_ev": 1.478, "hole_barrier_ev": 3.165, "percent_with_a_gap": 90.0}, "partly_crystallised": false, "strongest_bragg_peak_of_the_cations": 0.206, "mean_atom_of_the_channel_faces": {"bonds_to_insulator_anions": 2.125, "bonds_to_insulator_cations": 0.0, "bonds_along_the_face": 0.0, "share_with_under_four_bonds": 0.0}, "largest_force_left_ev_angstrom": 0.072, "quench_ps": 14.1, "structure_from_learned_potential": {"lattice_angstrom": [[11.106, 0.0, 0.0], [0.0, 11.106, 0.0], [0.0, 0.0, 30.33]], "sites_fractional": [["Si", 0.9988, 0.9824, 0.4578], ["Ge", 0.2669, 0.2711, 0.4576], ["Si", 0.0043, 0.4931, 0.458], ["Ge", 0.2733, 0.7752, 0.4546], ["Si", 0.5023, 0.999, 0.4694], ["Ge", 0.7236, 0.2267, 0.4545], ["Si", 0.4912, 0.4755, 0.4629], ["Ge", 0.7902, 0.7767, 0.4577], ["Si", 0.1229, 0.3761, 0.4108], ["Ge", 0.3845, 0.1168, 0.4167], ["Si", 0.1248, 0.8761, 0.4096], ["Ge", 0.3887, 0.6197, 0.4155], ["Si", 0.6149, 0.3725, 0.4114], ["Ge", 0.8805, 0.1176, 0.4133], ["Si", 0.6252, 0.882, 0.4181], ["Ge", 0.8849, 0.6198, 0.4122], ["Si", 0.0024, 0.2471, 0.3673], ["Ge", 0.2495, 0.0058, 0.367], ["Si", 0.0042, 0.7478, 0.3659], ["Ge", 0.2508, 0.5045, 0.3675], ["Si", 0.4988, 0.2451, 0.3668], ["Ge", 0.7457, 0.9997, 0.3673], ["Si", 0.5089, 0.7512, 0.3695], ["Ge", 0.7446, 0.501, 0.3678], ["Si", 0.1223, 0.125, 0.3204], ["Ge", 0.3778, 0.375, 0.3204], ["Si", 0.1223, 0.625, 0.3204], ["Ge", 0.3778, 0.875, 0.3204], ["Si", 0.6223, 0.125, 0.3204], ["Ge", 0.8778, 0.375, 0.3204], ["Si", 0.6223, 0.625, 0.3204], ["Ge", 0.8778, 0.875, 0.3204], ["Si", 0.0027, 0.0, 0.2746], ["Ge", 0.2472, 0.25, 0.2746], ["Si", 0.0027, 0.5, 0.2746], ["Ge", 0.2472, 0.75, 0.2746], ["Si", 0.5027, 0.0, 0.2746], ["Ge", 0.7472, 0.25, 0.2746], ["Si", 0.5027, 0.5, 0.2746], ["Ge", 0.7472, 0.75, 0.2746], ["Si", 0.1223, 0.375, 0.2289], ["Ge", 0.3778, 0.125, 0.2289], ["Si", 0.1223, 0.875, 0.2289], ["Ge", 0.3778, 0.625, 0.2289], ["Si", 0.6223, 0.375, 0.2289], ["Ge", 0.8778, 0.125, 0.2289], ["Si", 0.6223, 0.875, 0.2289], ["Ge", 0.8778, 0.625, 0.2289], ["Si", 0.0027, 0.25, 0.1831], ["Ge", 0.2472, 0.0, 0.1831], ["Si", 0.0027, 0.75, 0.1831], ["Ge", 0.2472, 0.5, 0.1831], ["Si", 0.5027, 0.25, 0.1831], ["Ge", 0.7472, 0.0, 0.1831], ["Si", 0.5027, 0.75, 0.1831], ["Ge", 0.7472, 0.5, 0.1831], ["Si", 0.1223, 0.125, 0.1373], ["Ge", 0.3778, 0.375, 0.1373], ["Si", 0.1223, 0.625, 0.1373], ["Ge", 0.3778, 0.875, 0.1373], ["Si", 0.6223, 0.125, 0.1373], ["Ge", 0.8778, 0.375, 0.1373], ["Si", 0.6223, 0.625, 0.1373], ["Ge", 0.8778, 0.875, 0.1373], ["Si", 0.0054, 0.0003, 0.0902], ["Ge", 0.2439, 0.2505, 0.0912], ["Si", 0.0026, 0.5073, 0.0933], ["Ge", 0.2442, 0.7498, 0.0895], ["Si", 0.501, 0.0076, 0.0914], ["Ge", 0.7487, 0.2412, 0.0888], ["Si", 0.5078, 0.4966, 0.092], ["Ge", 0.7491, 0.7511, 0.0896], ["Si", 0.1234, 0.3879, 0.0485], ["Ge", 0.3741, 0.1289, 0.0445], ["Si", 0.105, 0.8652, 0.0421], ["Ge", 0.3981, 0.6348, 0.0481], ["Si", 0.6165, 0.3661, 0.0445], ["Ge", 0.8944, 0.1291, 0.0409], ["Si", 0.6296, 0.8928, 0.0463], ["Ge", 0.8959, 0.6372, 0.0448], ["Si", 0.9901, 0.2926, 0.9999], ["Ge", 0.2645, 0.9698, 0.0024], ["Si", 0.976, 0.7698, 0.9798], ["Ge", 0.2703, 0.5038, 0.0053], ["Si", 0.4656, 0.2759, 0.9963], ["Ge", 0.7692, 0.9946, 0.994], ["Si", 0.4964, 0.784, 0.0028], ["Ge", 0.771, 0.4845, 0.0101], ["O", 0.2432, 0.0242, 0.9462], ["O", 0.2838, 0.2499, 0.901], ["O", 0.3843, 0.1812, 0.6733], ["O", 0.1402, 0.4521, 0.8928], ["O", 0.2607, 0.1915, 0.5966], ["O", 0.5554, 0.0903, 0.6076], ["O", 0.7033, 0.6136, 0.8771], ["Zr", 0.8419, 0.891, 0.5568], ["O", 0.6163, 0.506, 0.6972], ["O", 0.2512, 0.9664, 0.5788], ["O", 0.7611, 0.7383, 0.514], ["Zr", 0.8302, 0.1772, 0.7671], ["Hf", 0.3801, 0.8478, 0.5476], ["O", 0.6442, 0.9141, 0.8063], ["O", 0.2371, 0.2397, 0.7968], ["O", 0.7528, 0.2671, 0.5099], ["Hf", 0.0367, 0.2758, 0.8928], ["O", 0.1132, 0.1585, 0.6723], ["O", 0.2379, 0.569, 0.9522], ["Zr", 0.3128, 0.8623, 0.7271], ["O", 0.4397, 0.9244, 0.9044], ["Zr", 0.6129, 0.9052, 0.7383], ["Zr", 0.3784, 0.0404, 0.6285], ["O", 0.685, 0.7342, 0.7551], ["O", 0.4266, 0.9518, 0.7714], ["O", 0.1248, 0.4496, 0.6615], ["Zr", 0.2104, 0.5575, 0.7124], ["O", 0.3778, 0.3865, 0.4795], ["Hf", 0.5528, 0.1911, 0.7043], ["Zr", 0.5686, 0.4857, 0.8608], ["O", 0.264, 0.917, 0.6656], ["O", 0.4929, 0.2868, 0.7545], ["O", 0.1884, 0.9906, 0.7488], ["O", 0.2173, 0.24, 0.5139], ["O", 0.6836, 0.2769, 0.671], ["O", 0.879, 0.1276, 0.7012], ["Zr", 0.1445, 0.6179, 0.5452], ["Zr", 0.7426, 0.707, 0.9315], ["Hf", 0.7094, 0.4566, 0.6446], ["Zr", 0.8484, 0.189, 0.637], ["Zr", 0.0979, 0.6321, 0.9037], ["O", 0.0918, 0.5878, 0.4827], ["O", 0.9995, 0.897, 0.6643], ["O", 0.5293, 0.1094, 0.8651], ["O", 0.0735, 0.0551, 0.4946], ["Hf", 0.6403, 0.9292, 0.6316], ["O", 0.8585, 0.3481, 0.7618], ["Zr", 0.7125, 0.1775, 0.8935], ["Zr", 0.3879, 0.5843, 0.6102], ["O", 0.9326, 0.6643, 0.9391], ["Zr", 0.3484, 0.3699, 0.7773], ["O", 0.843, 0.8441, 0.9771], ["O", 0.7136, 0.0573, 0.9453], ["O", 0.5288, 0.0013, 0.6849], ["O", 0.6023, 0.1251, 0.4737], ["O", 0.062, 0.6725, 0.6745], ["Zr", 0.0401, 0.7599, 0.7902], ["Zr", 0.4124, 0.747, 0.9064], ["Hf", 0.0367, 0.0303, 0.7103], ["O", 0.732, 0.8624, 0.6861], ["O", 0.605, 0.5623, 0.8019], ["O", 0.0193, 0.9498, 0.5754], ["O", 0.1993, 0.7348, 0.7506], ["O", 0.083, 0.1175, 0.868], ["O", 0.3925, 0.8768, 0.4746], ["Zr", 0.118, 0.1043, 0.5566], ["O", 0.8713, 0.2333, 0.9092], ["Zr", 0.9888, 0.5405, 0.6314], ["O", 0.4976, 0.762, 0.8481], ["O", 0.0977, 0.7973, 0.9494], ["O", 0.7379, 0.8458, 0.8845], ["Zr", 0.3383, 0.3332, 0.5559], ["O", 0.9393, 0.635, 0.7538], ["Zr", 0.8944, 0.7513, 0.6995], ["O", 0.959, 0.8716, 0.7447], ["O", 0.3747, 0.5492, 0.7578], ["Zr", 0.6896, 0.7357, 0.8237], ["Zr", 0.3134, 0.423, 0.9063], ["Zr", 0.873, 0.9433, 0.8541], ["O", 0.8291, 0.5992, 0.6614], ["O", 0.8872, 0.3782, 0.6357], ["O", 0.7777, 0.5074, 0.5743], ["O", 0.3976, 0.4161, 0.844], ["O", 0.4974, 0.1985, 0.9525], ["O", 0.7096, 0.7962, 0.5917], ["Zr", 0.8758, 0.3611, 0.5529], ["Zr", 0.6478, 0.6304, 0.553], ["O", 0.8789, 0.3809, 0.987], ["O", 0.0219, 0.7053, 0.588], ["O", 0.6438, 0.3394, 0.8804], ["O", 0.2321, 0.7643, 0.512], ["O", 0.3715, 0.8496, 0.9857], ["O", 0.8647, 0.7873, 0.8191], ["Zr", 0.4808, 0.9511, 0.8355], ["O", 0.2859, 0.3774, 0.7132], ["O", 0.0392, 0.6295, 0.8409], ["O", 0.2347, 0.7564, 0.887], ["O", 0.996, 0.106, 0.7747], ["O", 0.2918, 0.0156, 0.8526], ["O", 0.0357, 0.4744, 0.5694], ["O", 0.9117, 0.8788, 0.4816], ["O", 0.4958, 0.2736, 0.547], ["O", 0.4936, 0.9969, 0.5252], ["O", 0.3504, 0.4014, 0.6197], ["Zr", 0.1369, 0.9358, 0.898], ["O", 0.1371, 0.471, 0.7683], ["O", 0.927, 0.4091, 0.4902], ["O", 0.0755, 0.2644, 0.9589], ["O", 0.9793, 0.2067, 0.5791], ["O", 0.7058, 0.5591, 0.9655], ["O", 0.2579, 0.7233, 0.5932], ["O", 0.3391, 0.6208, 0.6715], ["O", 0.5615, 0.7511, 0.9553], ["Hf", 0.3888, 0.1074, 0.909], ["O", 0.5721, 0.5449, 0.6099], ["Zr", 0.6283, 0.1501, 0.5478], ["Zr", 0.1236, 0.8415, 0.6184], ["Hf", 0.2341, 0.2921, 0.6596], ["O", 0.6682, 0.0982, 0.7453], ["O", 0.7945, 0.0198, 0.6159], ["O", 0.9698, 0.3678, 0.8425], ["Zr", 0.1657, 0.0865, 0.8075], ["O", 0.4784, 0.7772, 0.72], ["O", 0.4521, 0.5601, 0.9064], ["O", 0.465, 0.8835, 0.6084], ["O", 0.0675, 0.9039, 0.8332], ["O", 0.7937, 0.1062, 0.8354], ["O", 0.7506, 0.0124, 0.5312], ["O", 0.3705, 0.3838, 0.9783], ["O", 0.2939, 0.5165, 0.5525], ["Zr", 0.9745, 0.4686, 0.7908], ["O", 0.74, 0.2584, 0.5886], ["Zr", 0.5395, 0.6087, 0.7395], ["O", 0.5763, 0.5313, 0.501], ["O", 0.4761, 0.698, 0.5554], ["O", 0.9627, 0.9489, 0.9089]]}, "structure_after_r2scan": {"lattice_angstrom": [[11.106, 0.0, 0.0], [0.0, 11.106, 0.0], [0.0, 0.0, 30.33]], "sites_fractional": [["Si", 0.9943, 0.9797, 0.4564], ["Ge", 0.2633, 0.2694, 0.4559], ["Si", 0.0003, 0.4911, 0.4563], ["Ge", 0.2702, 0.7745, 0.453], ["Si", 0.5002, 0.9976, 0.4684], ["Ge", 0.72, 0.2243, 0.4539], ["Si", 0.4872, 0.4729, 0.4615], ["Ge", 0.7851, 0.7747, 0.4562], ["Si", 0.1205, 0.3737, 0.4103], ["Ge", 0.3809, 0.1164, 0.4167], ["Si", 0.1223, 0.8743, 0.4089], ["Ge", 0.3851, 0.6196, 0.4154], ["Si", 0.6139, 0.3703, 0.4113], ["Ge", 0.8777, 0.1186, 0.4136], ["Si", 0.6234, 0.8807, 0.4179], ["Ge", 0.8803, 0.6194, 0.4117], ["Si", 0.0003, 0.2458, 0.3666], ["Ge", 0.2482, 0.004, 0.3663], ["Si", 0.0018, 0.7461, 0.3653], ["Ge", 0.2494, 0.5025, 0.367], ["Si", 0.4971, 0.2439, 0.3663], ["Ge", 0.7449, 0.9983, 0.367], ["Si", 0.5071, 0.7502, 0.369], ["Ge", 0.7427, 0.4987, 0.3669], ["Si", 0.1223, 0.125, 0.3204], ["Ge", 0.3778, 0.375, 0.3204], ["Si", 0.1223, 0.625, 0.3204], ["Ge", 0.3778, 0.875, 0.3204], ["Si", 0.6223, 0.125, 0.3204], ["Ge", 0.8778, 0.375, 0.3204], ["Si", 0.6223, 0.625, 0.3204], ["Ge", 0.8778, 0.875, 0.3204], ["Si", 0.0027, 0.0, 0.2746], ["Ge", 0.2472, 0.25, 0.2746], ["Si", 0.0027, 0.5, 0.2746], ["Ge", 0.2472, 0.75, 0.2746], ["Si", 0.5027, 0.0, 0.2746], ["Ge", 0.7472, 0.25, 0.2746], ["Si", 0.5027, 0.5, 0.2746], ["Ge", 0.7472, 0.75, 0.2746], ["Si", 0.1223, 0.375, 0.2289], ["Ge", 0.3778, 0.125, 0.2289], ["Si", 0.1223, 0.875, 0.2289], ["Ge", 0.3778, 0.625, 0.2289], ["Si", 0.6223, 0.375, 0.2289], ["Ge", 0.8778, 0.125, 0.2289], ["Si", 0.6223, 0.875, 0.2289], ["Ge", 0.8778, 0.625, 0.2289], ["Si", 0.0027, 0.25, 0.1831], ["Ge", 0.2472, 0.0, 0.1831], ["Si", 0.0027, 0.75, 0.1831], ["Ge", 0.2472, 0.5, 0.1831], ["Si", 0.5027, 0.25, 0.1831], ["Ge", 0.7472, 0.0, 0.1831], ["Si", 0.5027, 0.75, 0.1831], ["Ge", 0.7472, 0.5, 0.1831], ["Si", 0.1223, 0.125, 0.1373], ["Ge", 0.3778, 0.375, 0.1373], ["Si", 0.1223, 0.625, 0.1373], ["Ge", 0.3778, 0.875, 0.1373], ["Si", 0.6223, 0.125, 0.1373], ["Ge", 0.8778, 0.375, 0.1373], ["Si", 0.6223, 0.625, 0.1373], ["Ge", 0.8778, 0.875, 0.1373], ["Si", 0.0045, 1.0, 0.0901], ["Ge", 0.2442, 0.2497, 0.0914], ["Si", 0.002, 0.5074, 0.0927], ["Ge", 0.2431, 0.75, 0.0894], ["Si", 0.5008, 0.0072, 0.0914], ["Ge", 0.7472, 0.2407, 0.0888], ["Si", 0.507, 0.4957, 0.0921], ["Ge", 0.7491, 0.751, 0.0896], ["Si", 0.1217, 0.3843, 0.0482], ["Ge", 0.3722, 0.1258, 0.0437], ["Si", 0.1024, 0.8639, 0.0411], ["Ge", 0.3943, 0.6308, 0.0476], ["Si", 0.6132, 0.3635, 0.044], ["Ge", 0.8899, 0.1257, 0.0404], ["Si", 0.627, 0.8903, 0.0457], ["Ge", 0.8897, 0.6327, 0.0433], ["Si", 0.9874, 0.288, 0.0004], ["Ge", 0.2618, 0.9667, 0.0022], ["Si", 0.97, 0.7646, 0.9807], ["Ge", 0.2682, 0.4996, 0.0048], ["Si", 0.4628, 0.272, 0.9959], ["Ge", 0.7652, 0.9896, 0.993], ["Si", 0.4924, 0.7801, 0.0034], ["Ge", 0.7669, 0.4788, 0.0091], ["O", 0.2383, 0.0186, 0.9456], ["O", 0.2797, 0.2448, 0.9005], ["O", 0.378, 0.1784, 0.6713], ["O", 0.1319, 0.4463, 0.8946], ["O", 0.2518, 0.1893, 0.5948], ["O", 0.5474, 0.0865, 0.6067], ["O", 0.6972, 0.6069, 0.876], ["Zr", 0.8361, 0.8871, 0.5548], ["O", 0.6095, 0.503, 0.6944], ["O", 0.2461, 0.9625, 0.5772], ["O", 0.7562, 0.7349, 0.5125], ["Zr", 0.8238, 0.1727, 0.7662], ["Hf", 0.3751, 0.846, 0.546], ["O", 0.6371, 0.9079, 0.8058], ["O", 0.2316, 0.2318, 0.7946], ["O", 0.7505, 0.2625, 0.5096], ["Hf", 0.0323, 0.2692, 0.8928], ["O", 0.1082, 0.1544, 0.6713], ["O", 0.2343, 0.5669, 0.9522], ["Zr", 0.3069, 0.8583, 0.7256], ["O", 0.4332, 0.9183, 0.9042], ["Zr", 0.6048, 0.9007, 0.7376], ["Zr", 0.371, 0.036, 0.6274], ["O", 0.6773, 0.7294, 0.754], ["O", 0.4212, 0.9448, 0.7707], ["O", 0.1179, 0.4482, 0.6603], ["Zr", 0.2063, 0.5542, 0.7107], ["O", 0.3741, 0.384, 0.4781], ["Hf", 0.5459, 0.1866, 0.7032], ["Zr", 0.5609, 0.4815, 0.8593], ["O", 0.255, 0.9127, 0.6643], ["O", 0.4842, 0.2837, 0.7524], ["O", 0.1826, 0.9854, 0.7479], ["O", 0.2139, 0.235, 0.5119], ["O", 0.678, 0.2721, 0.6705], ["O", 0.8738, 0.1251, 0.7003], ["Zr", 0.1402, 0.6139, 0.5433], ["Zr", 0.7374, 0.6983, 0.9313], ["Hf", 0.7042, 0.453, 0.6425], ["Zr", 0.8405, 0.1881, 0.6364], ["Zr", 0.0914, 0.628, 0.9036], ["O", 0.0894, 0.5849, 0.481], ["O", 0.9893, 0.8962, 0.663], ["O", 0.5239, 0.1013, 0.8647], ["O", 0.068, 0.0506, 0.4939], ["Hf", 0.6334, 0.9255, 0.6306], ["O", 0.8532, 0.3437, 0.7612], ["Zr", 0.7062, 0.1732, 0.8919], ["Zr", 0.3828, 0.5809, 0.608], ["O", 0.9273, 0.6571, 0.9395], ["Zr", 0.3389, 0.3661, 0.7759], ["O", 0.8372, 0.8395, 0.9759], ["O", 0.7117, 0.0524, 0.9438], ["O", 0.5197, 0.9967, 0.6839], ["O", 0.5977, 0.1242, 0.4734], ["O", 0.0568, 0.6762, 0.67], ["Zr", 0.0341, 0.7543, 0.7891], ["Zr", 0.4053, 0.741, 0.9076], ["Hf", 0.0306, 0.0273, 0.7092], ["O", 0.7247, 0.8589, 0.685], ["O", 0.5974, 0.5574, 0.8004], ["O", 0.0129, 0.9458, 0.5749], ["O", 0.1932, 0.7301, 0.7483], ["O", 0.0796, 0.1119, 0.868], ["O", 0.3887, 0.8761, 0.4738], ["Zr", 0.111, 0.1001, 0.5558], ["O", 0.8638, 0.2348, 0.9068], ["Zr", 0.9829, 0.5389, 0.6292], ["O", 0.492, 0.7555, 0.8489], ["O", 0.0893, 0.7934, 0.9486], ["O", 0.7329, 0.8375, 0.8834], ["Zr", 0.3327, 0.3291, 0.5539], ["O", 0.9405, 0.6295, 0.751], ["Zr", 0.8891, 0.7498, 0.6976], ["O", 0.9539, 0.8668, 0.7438], ["O", 0.3683, 0.5457, 0.7559], ["Zr", 0.6829, 0.7295, 0.8227], ["Zr", 0.3069, 0.4183, 0.9054], ["Zr", 0.8655, 0.9353, 0.8534], ["O", 0.824, 0.5968, 0.6597], ["O", 0.8824, 0.3758, 0.6347], ["O", 0.7756, 0.5071, 0.5734], ["O", 0.3883, 0.413, 0.8426], ["O", 0.4942, 0.1955, 0.9516], ["O", 0.7044, 0.7943, 0.5903], ["Zr", 0.8719, 0.3591, 0.5516], ["Zr", 0.6427, 0.6273, 0.5516], ["O", 0.8779, 0.3772, 0.9868], ["O", 0.0143, 0.7017, 0.5849], ["O", 0.6346, 0.3328, 0.8773], ["O", 0.2299, 0.7599, 0.5104], ["O", 0.3673, 0.8444, 0.9853], ["O", 0.8588, 0.7792, 0.8175], ["Zr", 0.4739, 0.9432, 0.8354], ["O", 0.2801, 0.374, 0.7111], ["O", 0.0358, 0.6223, 0.8399], ["O", 0.2288, 0.7511, 0.887], ["O", 0.9896, 0.1008, 0.7735], ["O", 0.2865, 0.0097, 0.8519], ["O", 0.0323, 0.4701, 0.568], ["O", 0.9062, 0.8763, 0.4798], ["O", 0.4905, 0.2692, 0.5455], ["O", 0.4911, 0.9939, 0.5241], ["O", 0.3431, 0.398, 0.6178], ["Zr", 0.1308, 0.9304, 0.8976], ["O", 0.1361, 0.465, 0.7672], ["O", 0.9221, 0.4083, 0.4889], ["O", 0.0683, 0.253, 0.9588], ["O", 0.9714, 0.203, 0.5778], ["O", 0.702, 0.5471, 0.9626], ["O", 0.2502, 0.718, 0.5919], ["O", 0.3339, 0.6158, 0.6695], ["O", 0.5565, 0.7438, 0.9561], ["Hf", 0.3849, 0.1022, 0.9089], ["O", 0.5664, 0.5389, 0.6074], ["Zr", 0.6242, 0.1482, 0.5476], ["Zr", 0.115, 0.8343, 0.618], ["Hf", 0.2279, 0.29, 0.6578], ["O", 0.6614, 0.0929, 0.7439], ["O", 0.7834, 0.0216, 0.6146], ["O", 0.9779, 0.3557, 0.839], ["Zr", 0.1588, 0.0804, 0.8068], ["O", 0.4722, 0.7722, 0.7182], ["O", 0.4453, 0.5548, 0.9056], ["O", 0.4584, 0.8797, 0.6075], ["O", 0.0616, 0.8977, 0.8326], ["O", 0.7878, 0.0992, 0.8346], ["O", 0.7455, 0.0087, 0.5295], ["O", 0.3666, 0.3787, 0.9778], ["O", 0.2903, 0.5131, 0.5503], ["Zr", 0.9734, 0.4627, 0.7895], ["O", 0.7314, 0.2627, 0.5885], ["Zr", 0.5334, 0.6041, 0.7377], ["O", 0.5717, 0.5273, 0.5001], ["O", 0.4708, 0.6956, 0.5542], ["O", 0.9566, 0.9458, 0.9077]]}, "definitions": "The barrier for holes is the channel's valence edge less the insulator's, and that for electrons is the insulator's conduction edge less the channel's. By our own rule, the glass's valence edge passes over one filled level for every 20 anions, which in oxides usually puts it 0.2 to 0.7 eV under the highest, and with nitrogen can put it further. Its conduction edge passes over up to as many empty levels that are spread over fewer than ten atoms.", "run_times": ["r²SCAN and HSE06 on the channel's crystal in our DFT code (8 atoms): 40 s on 16 vCPUs (AMD EPYC).", "melt, quench and vibrations of the glass with PET-MAD, 6 runs (105 atoms): 776 to 2,480 s each on 4 vCPUs (AMD EPYC, Intel Xeon).", "r²SCAN relaxation of the glass in our DFT code, 6 runs (105 atoms): 126 to 591 s each on 16 vCPUs (AMD EPYC, Intel Xeon).", "levels of the glass in our DFT code, once with HSE06 and twice with dielectric-dependent PBE0, 6 runs (105 atoms): 230 to 538 s each on 16 vCPUs (AMD EPYC, Intel Xeon).", "melt and quench of the insulator on the channel with PET-MAD, 10 runs (224 atoms): 1,192 to 1,478 s each on 16 vCPUs (AMD EPYC).", "r²SCAN relaxation of the stack in our DFT code, 10 runs (224 atoms): 234 to 833 s each on 16 vCPUs (AMD EPYC, Intel Xeon)."]}